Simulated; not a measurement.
{"formula": "CaCoRhB2", "space_group": "I-4m2", "property": "relaxed structure and formation energy", "method": {"name": "r²SCAN", "program": "dft", "known_error": "On alloys and other crystals with few anions or none in our tests, it missed measured formation enthalpies by 0.05 eV per atom and volumes by 1.5% on average. Its competing phases and elements may have used any of our builds. Put on one zero, their energies agreed within 0.13 meV per atom in nine of ten, but about one magnetic run in fifty ended in another state."}, "notes": ["A learned potential took the relaxation's first steps, and DFT finished it. No distortion of lower symmetry was looked for, except any that an order of spins or orbitals brings, so the crystal may be unstable against one.", "The hull is built from a list of measured and predicted phases of these elements, in the same method. Most of those were relaxed by a learned potential and then loosely by DFT, which in a few left the potential's cell as it was.", "In our tests the cohesive energies of 22 transition metals missed by 0.4 eV per atom on average, and a compound carries its elements' errors in proportion.", "The states at the Fermi level are averaged over about 0.1 eV.", "Our list of phases has no other structure of this formula, so none was compared.", "r²SCAN puts the magnetic metals Cr, Fe and Co too low in energy beside many of their compounds, so one that has been made can seem unstable, most of all where that element is among its competing phases. In our tests, the formation energies of CoSb, Co₂P, Zr₂Co, HfCo₂, FeGe, FeSi and Cr₃Si lay about 0.1 to 0.2 eV per atom above measured ones, but those of Pt's alloys with Cr or Fe (CrPt₃, FePt, FePt₃ and Fe₃Pt) lay about as far below."], "values": {"formation_energy_eV_per_atom": -0.45, "energy_above_hull_meV_per_atom": 71, "cohesive_energy_eV_per_atom": 5.38, "band_gap_eV": 0.0, "states_at_fermi_level_per_eV_per_atom": 0.16, "unenhanced_sommerfeld_coefficient_mJ_per_K2_per_mol_of_atoms": 0.37, "density_g_per_cm3": 5.47, "volume_Å3_per_atom": 13.56, "magnetic_order": "none", "dimensions_of_bonding": 3, "is_polar": false, "nearest_neighbours_Å": {"Co–B": 2.03, "Rh–B": 2.03, "Ca–Co": 3.08}, "neighbours": {"Ca": "4 Co at 3.08 Å, 4 Rh at 3.08 Å, 10 B (8 at 3.09 and 2 at 3.29 Å) and 4 Ca at 3.71 Å", "Co": "4 B at 2.03 Å, 4 Rh at 2.63 Å and 4 Ca at 3.08 Å", "Rh": "4 B at 2.03 Å, 4 Co at 2.63 Å and 4 Ca at 3.08 Å", "B": "2 Co at 2.03 Å, 2 Rh at 2.03 Å and 4 Ca at 3.09 Å"}, "shortest_distances_of_other_pairs_Å": {"Co–Co": 3.71, "Rh–Rh": 3.71}, "lowest_mixture_of_other_formulas": [{"formula": "CaCo2B2", "space_group": "I4/mmm", "share_of_atoms": 0.5, "formation_energy_eV_per_atom": -0.346, "structure_is_from": "OQMD"}, {"formula": "CaRh2B2", "space_group": "Fddd", "share_of_atoms": 0.5, "formation_energy_eV_per_atom": -0.696, "structure_is_from": "the Materials Project"}], "energy_above_that_mixture_meV_per_atom": 71}, "structure": {"cell": {"a": 3.712, "c": 9.841}, "sites": [["Ca", "2a", 0, 0, 0], ["Co", "2c", 0, 0.5, 0.25], ["Rh", "2d", 0, 0.5, 0.75], ["B", "4e", 0, 0, 0.3343]], "relaxed_in": "r²SCAN", "before_relaxation": {"source": "a calculated one from the Alexandria database", "space_group": "I-4m2", "cell": {"a": 3.735, "c": 9.839}, "sites": [["Ca", "2a", 0, 0, 0], ["Co", "2c", 0, 0.5, 0.25], ["Rh", "2d", 0, 0.5, 0.75], ["B", "4e", 0, 0, 0.3364]]}}, "notes_on_the_results": {"notes": ["The formation energy is relative to fcc Ca, ferromagnetic fcc Co (lower in r²SCAN than its usual form), fcc Rh and α-rhombohedral B.", "No lower state came from starting with parallel or opposed spins.", "It has no gap, as the valence and conduction bands overlap, by at least 0.62 eV."]}, "run_times": {"relaxation_and_ground_state": ["The learned potential PET-OMat, first guess at the structure, which DFT may not use (5 atoms): 12 s on 4 vCPUs (AMD EPYC).", "r²SCAN single point, 9 runs: from 5 s (5 atoms, 576 k-points, light settings) to 25 s (10 atoms, 256 k-points, spin-polarised, light settings) on 4 vCPUs, summing to 1.7 min.", "r²SCAN single point (10 atoms, 288 k-points, spin-polarised, light settings): 11 s on 16 vCPUs (AMD EPYC).", "r²SCAN relaxation (5 atoms, 576 k-points, 4 steps): 11 s on 4 vCPUs (Intel Xeon).", "r²SCAN single point with band energies, 3 runs (5 atoms, 800 k-points): from 9 s (bands at 22 k-points) to 16 s (bands at 284 k-points) on 4 vCPUs, summing to 36 s.", "r²SCAN single point with band energies (5 atoms, 800 k-points, bands at 862 k-points): 21 s on 16 vCPUs (Intel Xeon).", "Together these used 19 vCPU-minutes."]}}